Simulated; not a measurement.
{"formula": "Y2HfN3", "space_group": "P-3m1", "property": "Bader charges", "method": {"name": "r²SCAN, with Bader's analysis of the density", "program": "our DFT code", "known_error": "In our tests on over 100 crystals, our DFT code's and VASP's mean charges of an element differed by 0.01 e in the median, and by about 0.3 e at most, in perchlorates, where our DFT code's match a calculation with all the electrons."}, "notes": ["A Bader charge is not an oxidation state: in a salt it's usually smaller, and in an alloy it also counts how the atoms share the space.", "Our own script averages the atoms' charges, and gives any maximum of the density on a bond between two like atoms of a non-metal or metalloid to those atoms.", "Electrons between the atoms, as in an electride, count as an atom's unless the density has a maximum there.", "The values leave out spin–orbit coupling."], "structure": {"cell": {"a": 3.346, "c": 8.304}, "sites": [["Y", "2d", "1/3", "2/3", 0.3306], ["Hf", "1a", 0, 0, 0], ["N", "1b", 0, 0, 0.5], ["N", "2d", "1/3", "2/3", 0.8531]], "relaxed_in": "r²SCAN", "starting_structure": "a calculated one from the Open Quantum Materials Database"}, "values": {"mean_charges_e": {"Y": 1.86, "Hf": 2.22, "N": -1.98}, "mean_basin_volumes_Å3": {"Y": 12.8, "Hf": 11.4, "N": 14.5}}, "ground_state": {"method": "r²SCAN", "program": "our DFT code", "energy_above_hull_meV_per_atom": 9, "magnetic_order": "none"}, "run_times": {"this_property": ["Our DFT code, r²SCAN single point with Bader charges (6 atoms, 1,125 k-points): 9 s on 4 vCPUs (AMD EPYC)."]}}